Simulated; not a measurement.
{"material": "amorphous Hf₄₂Y₃₈Zr₂₀ oxide", "family": "amorphous high-κ oxides", "design": {"base": "Hf", "second": "Y", "second_percent": 38, "third": "Zr", "third_percent": 20, "fourth": null, "fourth_percent": 0, "nitrogen": 0}, "nominal_atomic_percent": {"Hf": 14.95, "O": 64.41, "Y": 13.52, "Zr": 7.12}, "method": "One cell of this glass, which learned potentials quenched from the melt and DFT then relaxed. One cell's values scatter about the glass's. Springs kept the hot anions from pairing. So fast a quench leaves more disorder than a real glass has, and the composition may really crystallise or unmix. VASP then calculated the cells in r²SCAN+rVV10 at one k-point, without spin. A cell counts as relaxed if no force is over 0.15 eV/Å. A learned potential proposes how the ions follow a strain or a field, and directions in which it slides are pinned. That can leave one cell's modulus a fifth too high. The moduli are Voigt's averages, an upper bound. Neighbours are counted within 1.32 times the cation's usual distance to its three nearest anions, and their means are over the cations. The mean bond length averages each kind of bond's median. The formation energy is from the elements' crystals and molecules, whose runs had their own cutoff and k-meshes, with no correction. The electrons' responses are plain r²SCAN's. The spectrum is of independent electrons on a finer mesh, with the empty bands raised by HSE06's shift. Tauc's line is fitted where α is 30,000 to 200,000 per cm, and no gap is given where it ends well below the cells' lowest transitions. The index is at 633 nm, from ε∞ in a finite field, with that spectrum's dispersion.", "check_against_measurements": {"summary": "Against measurements on dense films and bulk glasses of oxides and oxynitrides, this method's mean error, and its root-mean-square error in a change, were: density 1% low and 5% (45 cases); Young's modulus 18% low and 21% (29 cases); index 1% high and 3% (34 cases); dielectric constant κ 3% low and 37% (76 cases); Tauc gap 13% low and 23% (31 cases, and 1 with no value). Over amorphous materials of all sorts, they were 1% high and 2% for 50 bond lengths, and 1% high and 13% for 53 coordination numbers. No formation energy or thermal conductivity was compared.", "properties": {"density": {"bar": "met", "least_change_taken_as_resolved": "12%"}, "Young's modulus": {"bar": "missed, with an error in a change of 21% (23% among films), against a bar of 11% and 64% for predicting no change", "least_change_taken_as_resolved": "26%"}, "refractive index": {"bar": "missed, with an error in a change of 4.1% among films, against a bar of 3.5% and 19% for predicting no change", "least_change_taken_as_resolved": "7%"}, "dielectric constant κ": {"bar": "missed, with an error in a change of 37% (45% among films), against a bar of 15% and 90% for predicting no change", "least_change_taken_as_resolved": "57%"}, "Tauc gap": {"bar": "missed, with an error in a change of 23%, against a bar of 9% and 39% for predicting no change", "least_change_taken_as_resolved": "26%"}, "mean bond length": {"bar": "missed, with an error in a change of 2.7% among films, against a bar of 2% and 22% for predicting no change", "least_change_taken_as_resolved": "4%"}, "mean coordination number": {"bar": "missed, with an error in a change of 13% (15% among films), against a bar of 10% and 69% for predicting no change", "least_change_taken_as_resolved": "17%"}}}, "atoms_in_the_cell": {"Hf": 15, "O": 65, "Y": 14, "Zr": 7}, "density_g_per_cm3": 7.211, "youngs_modulus_gpa": 138.877, "mean_coordination": 6.556, "mean_bond_length_angstrom": 2.2, "formation_energy_ev_per_atom": -3.782, "static_dielectric_constant": 22.92, "refractive_index": 2.091, "tauc_gap_ev": 5.4, "bulk_modulus_gpa": 119.893, "shear_modulus_gpa": 53.13, "electronic_dielectric_constant": 4.24, "hse06_gap_between_levels_at_gamma_ev": 5.012, "failures": [], "structure_from_the_learned_potential": {"cubic_cell_side_angstrom": 10.894, "positions_angstrom": {"Hf": [[3.095, 10.136, 6.136], [0.666, 6.56, 7.317], [6.587, 3.984, 10.072], [2.641, 3.923, 6.426], [3.798, 5.069, 3.498], [9.899, 9.23, 8.195], [5.882, 4.267, 6.493], [3.699, 5.665, 9.42], [0.541, 1.573, 6.857], [4.388, 9.47, 9.397], [3.843, 9.999, 2.411], [10.147, 10.6, 0.764], [10.584, 9.85, 3.966], [1.972, 7.533, 4.158], [6.614, 10.113, 6.937]], "O": [[3.157, 3.274, 4.341], [1.539, 5.884, 5.448], [4.052, 10.631, 0.224], [0.015, 7.168, 0.89], [9.288, 9.449, 2.237], [1.882, 5.765, 2.963], [6.406, 3.097, 4.929], [8.444, 3.127, 9.887], [10.568, 1.453, 10.666], [3.749, 4.138, 1.748], [3.061, 10.584, 8.346], [0.561, 3.28, 2.984], [8.202, 6.968, 0.576], [0.18, 0.067, 8.158], [10.021, 5.907, 6.077], [8.499, 2.427, 2.951], [5.688, 5.447, 2.984], [5.268, 6.094, 7.799], [5.861, 2.05, 10.581], [4.818, 0.276, 6.638], [4.48, 3.85, 9.393], [2.477, 5.465, 7.809], [8.11, 8.108, 7.789], [6.701, 3.191, 7.971], [3.343, 7.835, 9.754], [7.229, 5.628, 5.885], [2.94, 8.076, 6.297], [2.158, 5.836, 10.687], [2.509, 8.475, 2.037], [9.177, 3.761, 5.11], [6.1, 8.593, 10.327], [2.29, 1.004, 5.656], [5.606, 0.633, 2.452], [6.405, 8.494, 5.541], [7.842, 5.537, 9.036], [10.687, 0.831, 5.017], [4.255, 5.226, 5.642], [4.284, 10.028, 4.411], [6.084, 10.878, 8.92], [7.365, 4.121, 1.103], [10.667, 5.128, 8.376], [1.657, 9.558, 4.575], [5.565, 9.0, 1.992], [8.827, 9.653, 4.829], [1.975, 2.454, 7.965], [10.785, 7.781, 3.77], [9.596, 2.258, 7.28], [7.628, 7.495, 3.304], [2.414, 2.372, 0.184], [3.047, 0.986, 2.803], [0.291, 0.34, 2.541], [9.204, 9.842, 10.011], [5.592, 5.921, 10.434], [5.293, 8.6, 7.745], [4.335, 2.867, 6.653], [1.031, 9.867, 10.888], [8.342, 0.838, 0.671], [10.357, 4.29, 0.581], [6.805, 0.382, 5.192], [3.958, 7.162, 4.065], [0.876, 3.269, 5.643], [9.481, 5.487, 3.104], [0.224, 7.699, 9.086], [10.683, 8.323, 6.572], [8.462, 10.675, 7.425]], "Y": [[6.454, 10.75, 0.411], [8.832, 1.167, 9.113], [8.588, 7.497, 5.55], [4.263, 2.162, 1.206], [1.569, 4.217, 1.143], [4.837, 1.484, 4.699], [8.58, 1.668, 5.034], [6.882, 9.65, 3.675], [8.952, 4.361, 7.326], [6.182, 6.955, 1.458], [9.823, 5.941, 10.207], [1.658, 0.857, 9.834], [4.722, 1.784, 8.488], [7.551, 4.422, 3.516]], "Zr": [[9.016, 2.851, 1.023], [9.352, 7.33, 2.214], [4.785, 7.26, 6.023], [1.414, 1.699, 3.789], [6.659, 7.2, 8.953], [1.673, 7.932, 0.186], [10.85, 4.774, 4.408]]}}, "structure_relaxed_by_dft": {"cubic_cell_side_angstrom": 10.885, "positions_angstrom": {"Hf": [[3.079, 10.127, 6.14], [0.682, 6.568, 7.299], [6.594, 3.982, 10.071], [2.635, 3.921, 6.417], [3.785, 5.07, 3.503], [9.888, 9.227, 8.176], [5.877, 4.261, 6.484], [3.706, 5.667, 9.413], [0.545, 1.582, 6.845], [4.385, 9.47, 9.398], [3.839, 9.997, 2.403], [10.136, 10.589, 0.775], [10.569, 9.842, 3.979], [1.967, 7.534, 4.141], [6.599, 10.099, 6.938]], "O": [[3.139, 3.284, 4.353], [1.549, 5.872, 5.432], [4.028, 10.615, 0.23], [0.012, 7.16, 0.878], [9.268, 9.445, 2.247], [1.875, 5.763, 2.952], [6.408, 3.083, 4.928], [8.448, 3.124, 9.887], [10.565, 1.458, 10.683], [3.742, 4.124, 1.759], [3.04, 10.557, 8.33], [0.553, 3.273, 2.969], [8.187, 6.968, 0.566], [0.163, 0.084, 8.155], [10.027, 5.917, 6.066], [8.505, 2.413, 2.954], [5.682, 5.435, 2.999], [5.271, 6.079, 7.796], [5.864, 2.031, 10.563], [4.803, 0.267, 6.646], [4.496, 3.852, 9.393], [2.486, 5.464, 7.801], [8.111, 8.103, 7.781], [6.709, 3.191, 7.963], [3.351, 7.82, 9.748], [7.231, 5.621, 5.873], [2.923, 8.064, 6.294], [2.156, 5.826, 10.674], [2.506, 8.463, 2.039], [9.171, 3.765, 5.098], [6.084, 8.595, 10.325], [2.3, 1.013, 5.649], [5.594, 0.62, 2.439], [6.395, 8.483, 5.547], [7.841, 5.527, 9.027], [10.68, 0.825, 5.02], [4.255, 5.224, 5.638], [4.276, 10.022, 4.41], [6.071, 10.858, 8.909], [7.346, 4.112, 1.109], [10.677, 5.125, 8.36], [1.656, 9.558, 4.571], [5.553, 8.991, 1.992], [8.804, 9.646, 4.835], [1.99, 2.455, 7.95], [10.774, 7.777, 3.766], [9.588, 2.259, 7.262], [7.62, 7.483, 3.303], [2.428, 2.379, 0.154], [3.053, 0.996, 2.806], [0.299, 0.325, 2.542], [9.202, 9.836, 9.999], [5.593, 5.924, 10.425], [5.281, 8.58, 7.749], [4.337, 2.872, 6.649], [1.023, 9.855, 0.001], [8.342, 0.834, 0.679], [10.348, 4.303, 0.587], [6.78, 0.38, 5.195], [3.954, 7.159, 4.061], [0.868, 3.267, 5.633], [9.474, 5.485, 3.09], [0.232, 7.698, 9.065], [10.697, 8.341, 6.549], [8.451, 10.673, 7.408]], "Y": [[6.462, 10.739, 0.408], [8.837, 1.162, 9.101], [8.576, 7.483, 5.527], [4.269, 2.159, 1.196], [1.57, 4.208, 1.138], [4.815, 1.481, 4.708], [8.559, 1.665, 5.052], [6.858, 9.644, 3.682], [8.948, 4.364, 7.307], [6.175, 6.945, 1.471], [9.822, 5.931, 10.189], [1.65, 0.851, 9.825], [4.711, 1.789, 8.483], [7.549, 4.416, 3.516]], "Zr": [[9.022, 2.846, 1.028], [9.346, 7.328, 2.203], [4.774, 7.253, 6.024], [1.407, 1.696, 3.783], [6.659, 7.198, 8.959], [1.675, 7.92, 0.179], [10.844, 4.773, 4.395]]}}, "run_times": ["melt and quench on the learned potential PET-MAD-S 1.6 (with VASP's single points, to correct its pressure), 6 runs (99 to 101 atoms): 6,629 to 9,969 s each on 4 vCPUs (AMD EPYC).", "r²SCAN+rVV10 relaxation in VASP, 6 runs (99 to 101 atoms): 341 to 854 s each on 16 vCPUs (AMD EPYC, Intel Xeon).", "r²SCAN response to a field in VASP, 4 runs (99 to 101 atoms): 1,773 to 2,328 s each on 16 vCPUs (AMD EPYC).", "r²SCAN+rVV10 force constants in VASP, 4 runs (99 to 101 atoms): 552 to 704 s each on 16 vCPUs (AMD EPYC, Intel Xeon).", "r²SCAN+rVV10 elastic constants in VASP, 6 runs (99 to 101 atoms): 915 to 1,568 s each on 16 vCPUs (AMD EPYC).", "HSE06 levels in VASP, 4 runs (99 to 101 atoms): 276 to 438 s each on 16 vCPUs (AMD EPYC).", "r²SCAN optical spectrum in VASP, 4 runs (99 to 101 atoms): 930 to 1,182 s each on 16 vCPUs (AMD EPYC, Intel Xeon)."]}